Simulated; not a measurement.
{"material": "AuSn on β-Ga₂O₃(100)", "family": "contacts to zinc oxide and gallium oxide", "design": {"semiconductor": "beta-Ga2O3", "face": "(100)", "contact": "AuSn"}, "name": "AuSn on β-Ga₂O₃(100)", "semiconductor": "beta-Ga2O3", "semiconductor_face": "(100)", "contact": "AuSn", "contact_structure": "relaxed from COD 1510301", "contact_space_group": "P6_3/mmc", "spin": "none, so any magnetic order is left out", "terminating_element": null, "segregated_element": null, "method": "Periodic cells of alternating semiconductor and contact, each with two interfaces and its own orientation of the contact, which takes the strain. The learned potential PET-MAD chose each cell's endings and arrangement. The DFT code then relaxed all but the semiconductor's middle in r²SCAN (PAW, 480 eV). A barrier joins r²SCAN's Fermi level to the bulk's HSE06 band edges through the electrostatic potential in that middle. It and the interface energy are means of the cell's two interfaces. The interface energy is against the bulk semiconductor and the strained contact, whose strain energy is the learned potential's, at the chemical potentials given, which are in the middle of any range that is left free, and against the pure element for any added atoms. That with no reservoir has each cell at the potentials that favour it least, of those that the two crystals allow. A relaxation has settled once its forces are under 0.12 eV/Å and the next step promises under 0.03 eV, or once they are under 0.35 eV/Å and two steps have gained under 0.03 eV.", "check_against_measurements": {"summary": "This method failed its comparison with measurements on such contacts. Against published electron barriers of 28 contacts on ZnO and β-Ga₂O₃, it was 0.57 eV off (root mean square), and 0.28 eV too low on average. The difference between two contacts was 0.75 eV off, which is worse than the 0.25 eV of predicting none, as it makes barriers vary with the metal far more than measured ones do. Compounds and interface energies are unchecked. That comparison came before the search was made to favour stoichiometric faces, and a rerun of most of its cases was still worse than predicting none. The calculated gaps of ZnO and β-Ga₂O₃ are only 2.50 and 4.19 eV, against a measured 3.35 (as quoted in Allen's thesis, University of Canterbury, 2008) and 4.88 (as quoted by Mock et al., Physical Review B 96, 245205, 2017), so hole barriers are probably too low. So these values are this method's, and aren't known to be a real contact's.", "properties": {}}, "notes": ["every interface is clean and at 0 K; the search lets the outer 3 to 4 Å of each crystal mix, which for a reactive metal can take up most or all of the contact, as that may be only 11 Å thick", "the search is short and can miss the lowest arrangement, and the barriers have no image lowering or band bending", "the k-mesh is shifted to leave out the zone's centre, so states at a band's very edge aren't sampled; a negative barrier means that the Fermi level lies in the band, and its size is rough", "in choosing the cells, any more or less O than a stoichiometric face has was priced at whichever end of the semiconductor's range of chemical potentials favours it least"], "caution": "Some of these results are doubtful; see the notes after them.", "electron_barrier_eV": 0.58, "hole_barrier_eV": 3.61, "hse06_band_gap_eV": 4.19, "interface_energy_J_per_m2": 1.25, "interface_energy_with_no_reservoir_J_per_m2": 1.31, "values_are": "means over the cells", "cells_without_a_result": 0, "barrier_standard_error_eV": 0.19, "barrier_standard_error_is": "from the 0.27 eV by which such a contact's cells usually scatter", "chemical_potentials_against_the_elements_eV": {"Ga": -2.61, "O": -1.74, "Au": -0.19, "Sn": -0.19}, "cells": [{"contact_face": "(10-10)", "contact_strains_percent": [4.7, 3.6], "area_angstrom2": 52.9, "formula": "Au12Ga48O72Sn12", "electron_barrier_eV": 0.47, "hole_barrier_eV": 3.72, "interface_energy_J_per_m2": 1.19, "k_mesh": [6, 4, 1], "largest_force_eV_per_angstrom": 0.112, "relaxation_settled": true, "thickest_mixed_layer_angstrom": 0.0, "contact_atoms": 24, "contact_atoms_over_3.6_angstrom_from_the_semiconductors": 20, "structure_from_the_learned_potential": {"lattice_angstrom": [[0.0, 5.808, 0.0], [-9.115, 0.0, 0.0], [-3.001, -1.086, 35.858]], "species": ["Au", "Au", "Au", "Au", "Sn", "Sn", "O", "O", "O", "O", "O", "O", "Ga", "Ga", "Ga", "Ga", "Ga", "Ga", "O", "O", "O", "O", "O", "O", "Ga", "Ga", "Ga", "Ga", "Ga", "Ga", "O", "O", "O", "O", "O", "O", "O", "O", "O", "O", "O", "O", "Ga", "Ga", "Ga", "Ga", "Ga", "Ga", "O", "O", "O", "O", "O", "O", "Ga", "Ga", "Ga", "Ga", "Ga", "Ga", "O", "O", "O", "O", "O", "O", "O", "O", "O", "O", "O", "O", "Ga", "Ga", "Ga", "Ga", "Ga", "Ga", "O", "O", "O", "O", "O", "O", "Ga", "Ga", "Ga", "Ga", "Ga", "Ga", "O", "O", "O", "O", "O", "O", "O", "O", "O", "O", "O", "O", "Ga", "Ga", "Ga", "Ga", "Ga", "Ga", "O", "O", "O", "O", "O", "O", "Ga", "Ga", "Ga", "Ga", "Ga", "Ga", "O", "O", "O", "O", "O", "O", "Sn", "Sn", "Au", "Au", "Au", "Au", "Sn", "Sn", "Sn", "Sn", "Au", "Au", "Au", "Au", "Sn", "Sn", "Sn", "Sn"], "cartesian_positions_angstrom": [[-4.433, 5.622, -14.367], [-9.001, 5.599, -14.487], [-4.435, 2.763, -14.288], [-8.994, 2.793, -14.424], [-6.804, 1.26, -13.545], [-2.074, 1.273, -13.518], [-4.56, 1.722, -10.993], [-7.56, 1.657, -11.091], [-1.552, 1.635, -11.119], [-4.559, 4.253, -10.968], [-7.587, 4.201, -11.001], [-1.528, 4.182, -11.003], [-6.051, 2.997, -10.711], [-3.074, 2.994, -10.718], [0.008, 2.967, -10.779], [-4.556, 0.088, -10.07], [-7.59, 0.037, -10.087], [-1.522, 0.021, -10.091], [-6.082, 0.078, -9.047], [-3.027, 0.074, -9.05], [-0.002, 0.073, -9.074], [-6.08, 2.91, -8.842], [-3.033, 2.904, -8.849], [-9.115, 2.88, -8.896], [-7.608, 2.941, -7.816], [-4.556, 2.944, -7.8], [-1.507, 2.94, -7.818], [0.0, 5.773, -7.056], [-3.035, 5.767, -7.056], [-6.079, 5.767, -7.057], [-7.604, 4.57, -7.018], [-4.556, 4.573, -7.006], [-1.51, 4.569, -7.022], [-7.603, 1.344, -6.898], [-4.556, 1.342, -6.895], [-1.512, 1.344, -6.899], [-3.034, 0.153, -5.074], [0.0, 0.154, -5.07], [-6.079, 0.152, -5.075], [-3.038, 2.77, -4.931], [0.0, 2.77, -4.931], [-6.076, 2.77, -4.931], [-1.519, 1.561, -4.864], [-7.596, 1.561, -4.864], [-4.557, 1.561, -4.864], [-3.038, 4.38, -4.054], [0.0, 4.38, -4.054], [-6.076, 4.38, -4.054], [-1.519, 4.423, -3.02], [-7.596, 4.423, -3.02], [-4.557, 4.423, -3.02], [-1.519, 1.426, -2.931], [-7.596, 1.426, -2.931], [-4.557, 1.426, -2.931], [0.0, 1.469, -1.897], [-6.076, 1.469, -1.897], [-3.038, 1.469, -1.897], [-1.519, 4.288, -1.087], [-7.596, 4.288, -1.087], [-4.557, 4.288, -1.087], [0.0, 3.079, -1.02], [-6.076, 3.079, -1.02], [-3.038, 3.079, -1.02], [0.0, 5.69, -0.913], [-6.076, 5.69, -0.913], [-3.038, 5.69, -0.913], [-1.519, 4.504, 0.913], [-7.596, 4.504, 0.913], [-4.557, 4.504, 0.913], [-1.519, 1.308, 1.02], [-7.596, 1.308, 1.02], [-4.557, 1.308, 1.02], [0.0, 0.099, 1.087], [-6.076, 0.099, 1.087], [-3.038, 0.099, 1.087], [-1.519, 2.918, 1.897], [-7.596, 2.918, 1.897], [-4.557, 2.918, 1.897], [0.0, 2.961, 2.931], [-6.076, 2.961, 2.931], [-3.038, 2.961, 2.931], [0.0, 5.772, 3.02], [-6.076, 5.772, 3.02], [-3.038, 5.772, 3.02], [-7.596, 0.006, 4.054], [-4.557, 0.006, 4.054], [-1.519, 0.006, 4.054], [0.0, 2.826, 4.864], [-6.076, 2.826, 4.864], [-3.038, 2.826, 4.864], [-7.596, 1.616, 4.931], [-4.557, 1.616, 4.931], [-1.519, 1.616, 4.931], [-7.596, 4.232, 5.071], [-4.56, 4.233, 5.074], [-1.515, 4.233, 5.074], [-6.084, 3.042, 6.899], [0.007, 3.042, 6.899], [-3.036, 3.044, 6.896], [-6.088, 5.624, 7.022], [-3.036, 5.621, 7.01], [0.008, 5.626, 7.026], [-4.561, 4.43, 7.057], [-7.598, 4.422, 7.057], [-1.516, 4.428, 7.057], [-9.103, 1.449, 7.82], [-3.035, 1.444, 7.801], [-6.088, 1.447, 7.818], [-4.559, 1.474, 8.841], [-7.596, 1.504, 8.896], [-1.514, 1.482, 8.851], [-7.6, 4.312, 9.075], [-4.567, 4.305, 9.046], [-1.509, 4.309, 9.051], [-6.074, 4.346, 10.09], [-3.039, 4.301, 10.07], [-0.005, 4.372, 10.093], [-4.533, 1.391, 10.711], [-7.582, 1.421, 10.779], [-1.554, 1.397, 10.722], [-0.006, 0.21, 11.009], [-3.039, 0.135, 10.968], [-6.064, 0.182, 11.002], [-6.046, 2.723, 11.083], [-3.042, 2.666, 10.994], [-0.036, 2.757, 11.124], [-0.507, 3.135, 13.5], [-5.231, 3.149, 13.551], [-7.432, 4.618, 14.465], [-2.861, 4.587, 14.365], [-2.86, 1.637, 14.304], [-7.433, 1.618, 14.439], [-5.117, 0.24, 15.421], [-0.616, 0.236, 15.417], [-7.434, 3.118, 16.934], [-2.89, 3.118, 16.851], [-0.606, 4.56, 17.915], [-5.161, 4.56, 17.933], [-0.604, 1.66, 17.92], [-5.167, 1.654, 17.947], [-7.446, 0.197, 19.01], [-2.877, 0.201, 18.918], [-0.568, 3.079, 20.438], [-5.188, 3.081, 20.447]]}, "structure_relaxed_in_r2scan": {"lattice_angstrom": [[0.0, 5.808, 0.0], [-9.115, 0.0, 0.0], [-2.94, -1.121, 36.816]], "species": ["Au", "Au", "Au", "Au", "Sn", "Sn", "O", "O", "O", "O", "O", "O", "Ga", "Ga", "Ga", "Ga", "Ga", "Ga", "O", "O", "O", "O", "O", "O", "Ga", "Ga", "Ga", "Ga", "Ga", "Ga", "O", "O", "O", "O", "O", "O", "O", "O", "O", "O", "O", "O", "Ga", "Ga", "Ga", "Ga", "Ga", "Ga", "O", "O", "O", "O", "O", "O", "Ga", "Ga", "Ga", "Ga", "Ga", "Ga", "O", "O", "O", "O", "O", "O", "O", "O", "O", "O", "O", "O", "Ga", "Ga", "Ga", "Ga", "Ga", "Ga", "O", "O", "O", "O", "O", "O", "Ga", "Ga", "Ga", "Ga", "Ga", "Ga", "O", "O", "O", "O", "O", "O", "O", "O", "O", "O", "O", "O", "Ga", "Ga", "Ga", "Ga", "Ga", "Ga", "O", "O", "O", "O", "O", "O", "Ga", "Ga", "Ga", "Ga", "Ga", "Ga", "O", "O", "O", "O", "O", "O", "Sn", "Sn", "Au", "Au", "Au", "Au", "Sn", "Sn", "Sn", "Sn", "Au", "Au", "Au", "Au", "Sn", "Sn", "Sn", "Sn"], "cartesian_positions_angstrom": [[-4.266, 5.094, -14.922], [-8.82, 5.091, -14.88], [-4.266, 2.187, -14.732], [-8.82, 2.182, -14.741], [-6.543, 0.699, -13.808], [-1.985, 0.718, -13.818], [-4.558, 1.705, -10.963], [-7.593, 1.696, -10.965], [-1.522, 1.695, -10.967], [-4.559, 4.218, -10.949], [-7.596, 4.215, -10.949], [-1.517, 4.205, -10.946], [-6.074, 2.965, -10.709], [-3.047, 2.963, -10.71], [0.006, 2.958, -10.715], [-4.558, 0.061, -10.081], [-7.595, 0.054, -10.074], [-1.519, 0.049, -10.07], [-6.076, 0.077, -9.015], [-3.04, 0.076, -9.016], [0.0, 0.072, -9.014], [-6.077, 2.922, -8.812], [-3.036, 2.918, -8.813], [-9.117, 2.916, -8.815], [-7.598, 2.956, -7.797], [-4.557, 2.957, -7.796], [-1.518, 2.956, -7.794], [0.0, 5.768, -7.056], [-3.039, 5.77, -7.059], [-6.076, 5.772, -7.059], [-7.594, 4.571, -6.946], [-4.558, 4.571, -6.944], [-1.52, 4.57, -6.944], [-7.599, 1.352, -6.868], [-4.555, 1.353, -6.867], [-1.519, 1.35, -6.867], [-3.038, 0.166, -5.033], [-0.001, 0.166, -5.031], [-6.077, 0.166, -5.032], [-3.038, 2.77, -4.931], [0.0, 2.77, -4.931], [-6.076, 2.77, -4.931], [-1.519, 1.561, -4.864], [-7.596, 1.561, -4.864], [-4.557, 1.561, -4.864], [-3.038, 4.38, -4.054], [0.0, 4.38, -4.054], [-6.076, 4.38, -4.054], [-1.519, 4.423, -3.02], [-7.596, 4.423, -3.02], [-4.557, 4.423, -3.02], [-1.519, 1.426, -2.931], [-7.596, 1.426, -2.931], [-4.557, 1.426, -2.931], [0.0, 1.469, -1.897], [-6.076, 1.469, -1.897], [-3.038, 1.469, -1.897], [-1.519, 4.288, -1.087], [-7.596, 4.288, -1.087], [-4.557, 4.288, -1.087], [0.0, 3.079, -1.02], [-6.076, 3.079, -1.02], [-3.038, 3.079, -1.02], [0.0, 5.69, -0.913], [-6.076, 5.69, -0.913], [-3.038, 5.69, -0.913], [-1.519, 4.504, 0.913], [-7.596, 4.504, 0.913], [-4.557, 4.504, 0.913], [-1.519, 1.308, 1.02], [-7.596, 1.308, 1.02], [-4.557, 1.308, 1.02], [0.0, 0.099, 1.087], [-6.076, 0.099, 1.087], [-3.038, 0.099, 1.087], [-1.519, 2.918, 1.897], [-7.596, 2.918, 1.897], [-4.557, 2.918, 1.897], [0.0, 2.961, 2.931], [-6.076, 2.961, 2.931], [-3.038, 2.961, 2.931], [0.0, 5.772, 3.02], [-6.076, 5.772, 3.02], [-3.038, 5.772, 3.02], [-7.596, 0.006, 4.054], [-4.557, 0.006, 4.054], [-1.519, 0.006, 4.054], [0.0, 2.826, 4.864], [-6.076, 2.826, 4.864], [-3.038, 2.826, 4.864], [-7.596, 1.616, 4.931], [-4.557, 1.616, 4.931], [-1.519, 1.616, 4.931], [-7.596, 4.22, 5.032], [-4.558, 4.221, 5.032], [-1.518, 4.221, 5.032], [-6.081, 3.036, 6.866], [0.002, 3.038, 6.865], [-3.037, 3.035, 6.865], [-6.076, 5.626, 6.941], [-3.039, 5.624, 6.94], [-0.002, 5.625, 6.939], [-4.558, 4.424, 7.058], [-7.596, 4.428, 7.056], [-1.521, 4.425, 7.056], [-9.115, 1.431, 7.792], [-3.038, 1.43, 7.793], [-6.079, 1.431, 7.794], [-4.558, 1.464, 8.81], [-7.599, 1.471, 8.811], [-1.518, 1.467, 8.811], [-7.596, 4.314, 9.012], [-4.558, 4.309, 9.013], [-1.52, 4.312, 9.012], [-6.077, 4.331, 10.072], [-3.04, 4.325, 10.076], [-0.001, 4.338, 10.066], [-4.556, 1.42, 10.706], [-7.59, 1.425, 10.711], [-1.53, 1.421, 10.709], [0.0, 0.18, 10.946], [-3.041, 0.166, 10.947], [-6.076, 0.17, 10.948], [-6.076, 2.688, 10.958], [-3.039, 2.681, 10.957], [-0.004, 2.692, 10.965], [-0.338, 3.526, 13.807], [-4.898, 3.547, 13.802], [-7.172, 4.966, 14.865], [-2.624, 4.964, 14.901], [-2.615, 2.06, 14.713], [-7.176, 2.062, 14.724], [-4.899, 0.655, 15.671], [-0.342, 0.644, 15.664], [-7.19, 3.079, 17.418], [-2.635, 3.092, 17.393], [-0.355, 4.486, 18.357], [-4.913, 4.461, 18.389], [-0.356, 1.581, 18.394], [-4.91, 1.559, 18.408], [-7.193, 0.032, 19.39], [-2.631, 0.044, 19.366], [-0.367, 2.464, 21.133], [-4.924, 2.473, 21.135]]}}, {"contact_face": "(10-10)", "contact_strains_percent": [3.6, -7.0], "area_angstrom2": 70.6, "formula": "Au18Ga64O96Sn23", "electron_barrier_eV": 0.68, "hole_barrier_eV": 3.5, "interface_energy_J_per_m2": 1.31, "rough_electron_barriers_at_the_semiconductors_upper_and_lower_faces_from_the_field_in_its_middle_eV": [0.61, 0.76], "k_mesh": [6, 2, 1], "largest_force_eV_per_angstrom": 0.074, "relaxation_settled": true, "thickest_mixed_layer_angstrom": 0.0, "contact_atoms": 41, "contact_atoms_over_3.6_angstrom_from_the_semiconductors": 32, "structure_from_the_learned_potential": {"lattice_angstrom": [[0.0, 5.808, 0.0], [-12.153, 0.0, 0.0], [-0.033, -2.026, 39.432]], "species": ["Au", "Au", "Au", "Au", "Au", "Au", "Sn", "Sn", "Sn", "Sn", "Sn", "O", "O", "O", "O", "O", "O", "O", "O", "Ga", "Ga", "Ga", "Ga", "Ga", "Ga", "Ga", "Ga", "O", "O", "O", "O", "O", "O", "O", "O", "Ga", "Ga", "Ga", "Ga", "Ga", "Ga", "Ga", "Ga", "O", "O", "O", "O", "O", "O", "O", "O", "O", "O", "O", "O", "O", "O", "O", "O", "Ga", "Ga", "Ga", "Ga", "Ga", "Ga", "Ga", "Ga", "O", "O", "O", "O", "O", "O", "O", "O", "Ga", "Ga", "Ga", "Ga", "Ga", "Ga", "Ga", "Ga", "O", "O", "O", "O", "O", "O", "O", "O", "O", "O", "O", "O", "O", "O", "O", "O", "Ga", "Ga", "Ga", "Ga", "Ga", "Ga", "Ga", "Ga", "O", "O", "O", "O", "O", "O", "O", "O", "Ga", "Ga", "Ga", "Ga", "Ga", "Ga", "Ga", "Ga", "O", "O", "O", "O", "O", "O", "O", "O", "O", "O", "O", "O", "O", "O", "O", "O", "Ga", "Ga", "Ga", "Ga", "Ga", "Ga", "Ga", "Ga", "O", "O", "O", "O", "O", "O", "O", "O", "Ga", "Ga", "Ga", "Ga", "Ga", "Ga", "Ga", "Ga", "O", "O", "O", "O", "O", "O", "O", "O", "Sn", "Sn", "Sn", "Sn", "Sn", "Sn", "Au", "Au", "Au", "Au", "Au", "Au", "Sn", "Sn", "Sn", "Sn", "Sn", "Sn", "Au", "Au", "Au", "Au", "Au", "Au", "Sn", "Sn", "Sn", "Sn", "Sn", "Sn"], "cartesian_positions_angstrom": [[-1.53, 5.008, -15.114], [-5.508, 5.256, -15.801], [-9.715, 5.256, -15.816], [-7.606, 3.139, -16.008], [-11.636, 3.136, -15.739], [-3.58, 3.133, -15.733], [-3.614, 0.742, -14.194], [-11.599, 0.743, -14.194], [-7.616, 0.649, -14.396], [-9.502, 3.366, -13.827], [-5.704, 3.36, -13.82], [-7.596, 1.675, -11.015], [-1.518, 1.672, -11.027], [-4.532, 1.676, -11.013], [-10.656, 1.678, -11.012], [-7.596, 4.218, -10.983], [-1.52, 4.198, -10.982], [-4.533, 4.214, -10.992], [-10.659, 4.214, -10.991], [-6.075, 2.941, -10.742], [-9.118, 2.942, -10.74], [-3.026, 2.939, -10.702], [-0.014, 2.94, -10.702], [-7.595, 0.051, -10.077], [-1.518, 0.04, -10.086], [-10.642, 0.048, -10.074], [-4.547, 0.047, -10.074], [-6.07, 0.063, -9.04], [-9.119, 0.063, -9.04], [-0.006, 0.06, -9.032], [-3.029, 0.06, -9.032], [-6.072, 2.91, -8.85], [-9.119, 2.91, -8.849], [-3.034, 2.909, -8.824], [-0.004, 2.91, -8.823], [-7.595, 2.945, -7.816], [-4.562, 2.945, -7.8], [-10.629, 2.945, -7.799], [-1.519, 2.947, -7.782], [-6.077, 5.766, -7.061], [-9.114, 5.766, -7.061], [-3.039, 5.764, -7.056], [-12.152, 5.765, -7.056], [-7.595, 4.565, -6.987], [-4.558, 4.566, -6.977], [-10.632, 4.566, -6.977], [-1.518, 4.568, -6.964], [-7.595, 1.347, -6.887], [-4.558, 1.344, -6.881], [-10.632, 1.344, -6.88], [-1.519, 1.342, -6.874], [-3.04, 0.157, -5.055], [0.003, 0.157, -5.055], [-9.111, 0.156, -5.059], [-6.079, 0.156, -5.059], [-3.038, 2.77, -4.931], [0.0, 2.77, -4.931], [-9.115, 2.77, -4.931], [-6.076, 2.77, -4.931], [-1.519, 1.561, -4.864], [-10.634, 1.561, -4.864], [-7.596, 1.561, -4.864], [-4.557, 1.561, -4.864], [-3.038, 4.38, -4.054], [0.0, 4.38, -4.054], [-9.115, 4.38, -4.054], [-6.076, 4.38, -4.054], [-1.519, 4.423, -3.02], [-10.634, 4.423, -3.02], [-7.596, 4.423, -3.02], [-4.557, 4.423, -3.02], [-1.519, 1.426, -2.931], [-10.634, 1.426, -2.931], [-7.596, 1.426, -2.931], [-4.557, 1.426, -2.931], [0.0, 1.469, -1.897], [-9.115, 1.469, -1.897], [-6.076, 1.469, -1.897], [-3.038, 1.469, -1.897], [-1.519, 4.288, -1.087], [-10.634, 4.288, -1.087], [-7.596, 4.288, -1.087], [-4.557, 4.288, -1.087], [0.0, 3.079, -1.02], [-9.115, 3.079, -1.02], [-6.076, 3.079, -1.02], [-3.038, 3.079, -1.02], [0.0, 5.69, -0.913], [-9.115, 5.69, -0.913], [-6.076, 5.69, -0.913], [-3.038, 5.69, -0.913], [-1.519, 4.504, 0.913], [-10.634, 4.504, 0.913], [-7.596, 4.504, 0.913], [-4.557, 4.504, 0.913], [-1.519, 1.308, 1.02], [-10.634, 1.308, 1.02], [-7.596, 1.308, 1.02], [-4.557, 1.308, 1.02], [0.0, 0.099, 1.087], [-9.115, 0.099, 1.087], [-6.076, 0.099, 1.087], [-3.038, 0.099, 1.087], [-1.519, 2.918, 1.897], [-10.634, 2.918, 1.897], [-7.596, 2.918, 1.897], [-4.557, 2.918, 1.897], [0.0, 2.961, 2.931], [-9.115, 2.961, 2.931], [-6.076, 2.961, 2.931], [-3.038, 2.961, 2.931], [0.0, 5.772, 3.02], [-9.115, 5.772, 3.02], [-6.076, 5.772, 3.02], [-3.038, 5.772, 3.02], [-10.634, 0.006, 4.054], [-7.596, 0.006, 4.054], [-4.557, 0.006, 4.054], [-1.519, 0.006, 4.054], [0.0, 2.826, 4.864], [-9.115, 2.826, 4.864], [-6.076, 2.826, 4.864], [-3.038, 2.826, 4.864], [-10.634, 1.616, 4.931], [-7.596, 1.616, 4.931], [-4.557, 1.616, 4.931], [-1.519, 1.616, 4.931], [-10.635, 4.23, 5.061], [-7.596, 4.229, 5.06], [-4.555, 4.23, 5.061], [-1.519, 4.23, 5.063], [-6.075, 3.043, 6.882], [-9.116, 3.043, 6.882], [-3.037, 3.04, 6.886], [0.001, 3.039, 6.887], [-9.119, 5.624, 6.979], [-6.074, 5.624, 6.979], [-0.002, 5.627, 6.989], [-3.038, 5.626, 6.987], [-7.597, 4.43, 7.054], [-4.555, 4.426, 7.059], [-10.638, 4.427, 7.059], [-1.52, 4.426, 7.063], [-6.07, 1.44, 7.792], [-9.118, 1.44, 7.793], [-3.034, 1.44, 7.806], [0.0, 1.441, 7.809], [-7.594, 1.464, 8.823], [-4.557, 1.471, 8.839], [-10.63, 1.473, 8.842], [-1.518, 1.476, 8.849], [-7.596, 4.327, 9.035], [-4.556, 4.324, 9.043], [-10.635, 4.324, 9.044], [-1.52, 4.323, 9.048], [-6.078, 4.339, 10.076], [-9.113, 4.34, 10.078], [-0.001, 4.341, 10.09], [-3.039, 4.34, 10.09], [-7.594, 1.452, 10.698], [-4.551, 1.453, 10.722], [-10.64, 1.453, 10.726], [-1.518, 1.444, 10.736], [-6.083, 0.171, 11.001], [-9.104, 0.173, 11.0], [-3.044, 0.177, 10.994], [-12.146, 0.176, 10.996], [-6.085, 2.705, 11.004], [-9.106, 2.705, 11.003], [-3.04, 2.708, 11.026], [-12.154, 2.711, 11.029], [-1.569, 0.576, 14.041], [-9.813, 0.888, 13.87], [-5.461, 0.857, 13.873], [-7.624, 3.239, 14.174], [-11.923, 3.334, 14.414], [-3.4, 3.338, 14.436], [-7.647, 0.845, 15.863], [-11.688, 0.868, 16.107], [-3.591, 0.884, 16.114], [-1.572, -1.195, 16.235], [-9.679, -1.268, 15.514], [-5.62, -1.253, 15.584], [-5.666, 2.316, 17.159], [-9.618, 2.327, 17.142], [-1.554, 2.22, 17.415], [-7.617, -0.449, 18.308], [-11.84, -0.534, 18.537], [-3.408, -0.527, 18.541], [-9.657, 3.868, 19.588], [-1.549, 4.079, 20.374], [-5.575, 3.876, 19.613], [-9.683, 0.982, 19.691], [-1.547, 1.142, 19.976], [-5.58, 0.988, 19.702], [-7.626, 2.54, 21.052], [-11.567, 2.515, 21.26], [-3.677, 2.504, 21.269], [-9.683, -0.274, 22.216], [-1.562, -0.367, 22.75], [-5.59, -0.278, 22.221]]}, "structure_relaxed_in_r2scan": {"lattice_angstrom": [[0.0, 5.808, 0.0], [-12.153, 0.0, 0.0], [-0.026, -2.128, 39.568]], "species": ["Au", "Au", "Au", "Au", "Au", "Au", "Sn", "Sn", "Sn", "Sn", "Sn", "O", "O", "O", "O", "O", "O", "O", "O", "Ga", "Ga", "Ga", "Ga", "Ga", "Ga", "Ga", "Ga", "O", "O", "O", "O", "O", "O", "O", "O", "Ga", "Ga", "Ga", "Ga", "Ga", "Ga", "Ga", "Ga", "O", "O", "O", "O", "O", "O", "O", "O", "O", "O", "O", "O", "O", "O", "O", "O", "Ga", "Ga", "Ga", "Ga", "Ga", "Ga", "Ga", "Ga", "O", "O", "O", "O", "O", "O", "O", "O", "Ga", "Ga", "Ga", "Ga", "Ga", "Ga", "Ga", "Ga", "O", "O", "O", "O", "O", "O", "O", "O", "O", "O", "O", "O", "O", "O", "O", "O", "Ga", "Ga", "Ga", "Ga", "Ga", "Ga", "Ga", "Ga", "O", "O", "O", "O", "O", "O", "O", "O", "Ga", "Ga", "Ga", "Ga", "Ga", "Ga", "Ga", "Ga", "O", "O", "O", "O", "O", "O", "O", "O", "O", "O", "O", "O", "O", "O", "O", "O", "Ga", "Ga", "Ga", "Ga", "Ga", "Ga", "Ga", "Ga", "O", "O", "O", "O", "O", "O", "O", "O", "Ga", "Ga", "Ga", "Ga", "Ga", "Ga", "Ga", "Ga", "O", "O", "O", "O", "O", "O", "O", "O", "Sn", "Sn", "Sn", "Sn", "Sn", "Sn", "Au", "Au", "Au", "Au", "Au", "Au", "Sn", "Sn", "Sn", "Sn", "Sn", "Sn", "Au", "Au", "Au", "Au", "Au", "Au", "Sn", "Sn", "Sn", "Sn", "Sn", "Sn"], "cartesian_positions_angstrom": [[-1.524, 4.996, -15.354], [-5.537, 5.157, -15.679], [-9.666, 5.155, -15.681], [-7.602, 3.118, -16.072], [-11.606, 3.019, -15.866], [-3.598, 3.018, -15.86], [-3.543, 0.695, -14.244], [-11.655, 0.696, -14.247], [-7.603, 0.732, -14.38], [-9.578, 3.155, -13.834], [-5.626, 3.156, -13.835], [-7.596, 1.676, -10.974], [-1.519, 1.687, -10.978], [-4.522, 1.683, -10.96], [-10.669, 1.683, -10.959], [-7.596, 4.22, -10.952], [-1.519, 4.206, -10.946], [-4.521, 4.218, -10.946], [-10.671, 4.218, -10.945], [-6.073, 2.945, -10.771], [-9.119, 2.945, -10.769], [-3.025, 2.95, -10.684], [-0.014, 2.95, -10.683], [-7.596, 0.049, -10.065], [-1.519, 0.05, -10.073], [-10.646, 0.051, -10.057], [-4.546, 0.05, -10.058], [-6.071, 0.062, -9.014], [-9.12, 0.062, -9.013], [-0.012, 0.063, -9.0], [-3.027, 0.063, -9.0], [-6.071, 2.92, -8.855], [-9.121, 2.92, -8.854], [-3.031, 2.92, -8.796], [-0.008, 2.92, -8.796], [-7.596, 2.948, -7.838], [-4.571, 2.95, -7.805], [-10.622, 2.95, -7.804], [-1.52, 2.954, -7.765], [-6.08, 5.765, -7.06], [-9.112, 5.765, -7.059], [-3.041, 5.764, -7.05], [-12.151, 5.764, -7.05], [-7.596, 4.56, -6.971], [-4.562, 4.565, -6.953], [-10.63, 4.565, -6.953], [-1.52, 4.569, -6.925], [-7.596, 1.351, -6.877], [-4.562, 1.347, -6.867], [-10.63, 1.346, -6.866], [-1.519, 1.342, -6.853], [-3.044, 0.165, -5.034], [0.006, 0.165, -5.034], [-9.11, 0.163, -5.04], [-6.082, 0.163, -5.04], [-3.038, 2.77, -4.931], [0.0, 2.77, -4.931], [-9.115, 2.77, -4.931], [-6.076, 2.77, -4.931], [-1.519, 1.561, -4.864], [-10.634, 1.561, -4.864], [-7.596, 1.561, -4.864], [-4.557, 1.561, -4.864], [-3.038, 4.38, -4.054], [0.0, 4.38, -4.054], [-9.115, 4.38, -4.054], [-6.076, 4.38, -4.054], [-1.519, 4.423, -3.02], [-10.634, 4.423, -3.02], [-7.596, 4.423, -3.02], [-4.557, 4.423, -3.02], [-1.519, 1.426, -2.931], [-10.634, 1.426, -2.931], [-7.596, 1.426, -2.931], [-4.557, 1.426, -2.931], [0.0, 1.469, -1.897], [-9.115, 1.469, -1.897], [-6.076, 1.469, -1.897], [-3.038, 1.469, -1.897], [-1.519, 4.288, -1.087], [-10.634, 4.288, -1.087], [-7.596, 4.288, -1.087], [-4.557, 4.288, -1.087], [0.0, 3.079, -1.02], [-9.115, 3.079, -1.02], [-6.076, 3.079, -1.02], [-3.038, 3.079, -1.02], [0.0, 5.69, -0.913], [-9.115, 5.69, -0.913], [-6.076, 5.69, -0.913], [-3.038, 5.69, -0.913], [-1.519, 4.504, 0.913], [-10.634, 4.504, 0.913], [-7.596, 4.504, 0.913], [-4.557, 4.504, 0.913], [-1.519, 1.308, 1.02], [-10.634, 1.308, 1.02], [-7.596, 1.308, 1.02], [-4.557, 1.308, 1.02], [0.0, 0.099, 1.087], [-9.115, 0.099, 1.087], [-6.076, 0.099, 1.087], [-3.038, 0.099, 1.087], [-1.519, 2.918, 1.897], [-10.634, 2.918, 1.897], [-7.596, 2.918, 1.897], [-4.557, 2.918, 1.897], [0.0, 2.961, 2.931], [-9.115, 2.961, 2.931], [-6.076, 2.961, 2.931], [-3.038, 2.961, 2.931], [0.0, 5.772, 3.02], [-9.115, 5.772, 3.02], [-6.076, 5.772, 3.02], [-3.038, 5.772, 3.02], [-10.634, 0.006, 4.054], [-7.596, 0.006, 4.054], [-4.557, 0.006, 4.054], [-1.519, 0.006, 4.054], [0.0, 2.826, 4.864], [-9.115, 2.826, 4.864], [-6.076, 2.826, 4.864], [-3.038, 2.826, 4.864], [-10.634, 1.616, 4.931], [-7.596, 1.616, 4.931], [-4.557, 1.616, 4.931], [-1.519, 1.616, 4.931], [-10.639, 4.222, 5.039], [-7.596, 4.222, 5.036], [-4.552, 4.222, 5.038], [-1.519, 4.223, 5.041], [-6.073, 3.045, 6.86], [-9.119, 3.045, 6.861], [-3.035, 3.039, 6.871], [-0.003, 3.039, 6.872], [-9.12, 5.628, 6.942], [-6.072, 5.628, 6.941], [-0.004, 5.632, 6.961], [-3.034, 5.632, 6.959], [-7.596, 4.434, 7.046], [-4.552, 4.431, 7.053], [-10.64, 4.43, 7.054], [-1.519, 4.429, 7.061], [-6.068, 1.437, 7.781], [-9.124, 1.437, 7.784], [-3.031, 1.438, 7.815], [-0.007, 1.438, 7.817], [-7.596, 1.467, 8.79], [-4.561, 1.468, 8.822], [-10.631, 1.469, 8.826], [-1.52, 1.47, 8.85], [-7.596, 4.328, 8.994], [-4.556, 4.326, 9.008], [-10.635, 4.327, 9.009], [-1.52, 4.326, 9.02], [-6.08, 4.341, 10.054], [-9.112, 4.342, 10.054], [0.002, 4.338, 10.073], [-3.041, 4.338, 10.074], [-7.596, 1.452, 10.674], [-4.56, 1.449, 10.72], [-10.632, 1.448, 10.726], [-1.52, 1.439, 10.761], [-6.094, 0.178, 10.94], [-9.096, 0.178, 10.941], [-3.055, 0.175, 10.952], [-12.139, 0.175, 10.953], [-6.088, 2.704, 10.947], [-9.102, 2.705, 10.948], [-3.048, 2.706, 10.982], [-12.146, 2.707, 10.983], [-1.552, 0.895, 14.056], [-9.812, 0.985, 13.96], [-5.464, 0.98, 13.968], [-7.635, 3.233, 14.292], [-11.824, 3.386, 14.495], [-3.448, 3.381, 14.502], [-7.637, 0.936, 16.047], [-11.663, 0.997, 16.234], [-3.602, 0.994, 16.234], [-1.556, -1.052, 16.041], [-9.623, -1.122, 15.658], [-5.649, -1.126, 15.667], [-5.674, 2.471, 17.267], [-9.593, 2.48, 17.264], [-1.556, 2.436, 17.495], [-7.631, -0.447, 18.437], [-11.779, -0.515, 18.54], [-3.484, -0.52, 18.539], [-9.686, 3.854, 19.765], [-1.554, 3.933, 20.103], [-5.578, 3.852, 19.767], [-9.695, 0.959, 19.832], [-1.556, 1.036, 20.0], [-5.565, 0.958, 19.834], [-7.632, 2.454, 21.134], [-11.632, 2.416, 21.357], [-3.63, 2.416, 21.362], [-9.631, -0.546, 22.327], [-1.552, -0.507, 22.596], [-5.626, -0.544, 22.328]]}}], "notes_on_the_results": {"notes": ["the search could add or remove atoms at the chemical potentials given, as if from a reservoir, and the interface energy includes what that gained; had the two crystals been their only source, with pure elements left over, the same cells would give 1.31 J/m², or less if those elements reacted in turn", "the valence edge is the highest level on the k-mesh, without spin–orbit coupling, so the gap and the hole barrier may be a little over this method's converged values"]}, "run_times": ["structure search with the learned potential PET-MAD, 2 runs (144 to 201 atoms): 410 to 911 s each on 16 vCPUs (AMD EPYC, Intel Xeon).", "r²SCAN relaxation, 2 runs (144 to 201 atoms): 576 to 601 s each on 16 vCPUs (Intel Xeon).", "r²SCAN single point (144 atoms): 1,177 s on 16 vCPUs (Intel Xeon).", "r²SCAN single point (201 atoms): 232 s on 16 vCPUs (AMD EPYC)."]}